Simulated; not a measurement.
{"formula": "Hg2SiS4", "space_group": "I-42m", "property": "band gap", "method": {"name": "HSE06, without phonons or spin–orbit coupling, but for the values that name the coupling", "program": "dft", "known_error": "In our tests on 150 semiconductors to which it gave 1 to 4 eV, HSE06 missed the measured gap by 0.3 eV on average, and was up to about 1 eV too narrow in ionic ones."}, "notes": ["The change that spin–orbit coupling makes to the gap is from HSE06 made self-consistent with it.", "Coordinates of k are in the reciprocal axes of the conventional cell."], "values": {"band_gap_eV": 2.22, "gap_type": "indirect", "valence_top_at": "zone-boundary point k = (0.5, 0.5, 0)", "conduction_bottom_at": "Γ", "least_direct_gap_eV": 2.39, "least_direct_gap_at": "Γ", "band_gap_with_spin_orbit_eV": 2.23, "least_direct_gap_with_spin_orbit_eV": 2.37}, "structure": {"cell": {"a": 5.848, "c": 9.899}, "sites": [["Hg", "4d", 0, 0.5, 0.25], ["Si", "2a", 0, 0, 0], ["S", "8i", 0.2278, 0.2278, 0.1008]], "relaxed_in": "r²SCAN+rVV10", "starting_structure": "a calculated one, made by putting other elements into a structure from the Materials Project or the Crystallography Open Database and relaxing it with the learned potential PET-OMat"}, "ground_state": {"method": "r²SCAN+rVV10", "program": "dft", "energy_above_hull_meV_per_atom": 12, "band_gap_eV": 1.56, "band_gap_with_spin_orbit_eV": 1.56, "magnetic_order": "none"}, "run_times": {"this_property": ["HSE06 single point with band energies, 2 runs (7 atoms): 5 s (3×3×3 k-mesh, bands at 1 k-point) and 18 s (75 k-points, bands at 3 k-points) on 16 vCPUs.", "HSE06+SOC single point with band energies (7 atoms, 3×3×3 k-mesh, bands at 1 k-point): 37 s on 16 vCPUs (Intel Xeon).", "Together these used 16 vCPU-minutes."]}}